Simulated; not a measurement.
{"material": "amorphous SiO₂/largely crystalline HfO₂ with an oxide layer of 50% In and 50% Nb, at 10.9×10¹⁴ cations/cm²", "family": "thinner and thicker dipole layers between amorphous silica and largely crystalline hafnia", "design": {"dopant": "Nb", "codopant": "In", "share": 50, "cations": 12}, "added_cations_1e14_per_cm2": {"In": 5.44, "Nb": 5.44}, "method": "Learned potentials made this structure. NEP89 quenched the two films, and PET-MAD relaxed them, and then, with every mass set to 25 u, melted the middle of the stack at 5000 K, held it at 3200 K for 4.5 ps, cooled it to 1400 K in 9 ps and then to 100 K, and relaxed it. r²SCAN at 500 eV (PAW, Γ point, dipole correction) then relaxed it for up to 12 steps, towards 0.12 eV/Å. Atoms tagged 0 stayed where the potentials put them, and those tagged 2 moved as one body. The undoped stacks' and crystalline oxides' values were calculated beforehand in the DFT code, with the same PAW files. A threshold shift is the vacuum step of a blank, which is the same stack with a layer of HfO₂, less this stack's. The blank's layer has as many cations as this one. What HSE06 adds to the blank is taken from a blank with eight. No cell was tested for whether bonds still join the silica to the hafnia.", "check_against_measurements": "At this dose the method failed its check. With La, Al and Y, mean shifts from the blank were 0.37 V off, where predicting no shift gives 0.29, though the three came out in the measured order. From the stack with no layer, which wasn't the check's zero, they were 0.20 V off. The measured values were interpolated or scaled from other doses, and the other elements and quantities are unchecked at this one. No measured shift was compared for In. No measured shift was compared for Nb.", "limits": "There is no silicon channel, gate metal or fixed charge, and the layer was put at the interface by hand. The potentials have no explicit long-range electrostatics. PET-MAD's energies favour large dipoles more than r²SCAN's do, so it probably exaggerates differences between layers. The slab's free faces can set its gap. The melt's height is fixed by an assumed volume for each oxide, which the added thickness mostly repeats.", "note": "This is one small glass. Its step scatters from glass to glass by 0.6 to 1.2 V, depending on the layer, so only the mean of many is a prediction. A state's shares are as the DFT code divides it among the atoms, and another division would give other shares.", "zero_of_the_shifts": "The blank only adds HfO₂ to HfO₂, which should shift nothing, yet its vacuum step lies 0.41 ± 0.05 V from that of the stack with no layer, for an unknown cause. So the zero of these shifts is unsure by about that much, and those from the blank were mostly more negative than the measured ones. This layer's mean shift is negative from the blank and positive from the stack with no layer, so the calculation doesn't show which way it moves a threshold.", "threshold_shift_of_all_cells_V": {"mean": -0.185, "standard_error": 0.071, "cells": 127, "mean_from_the_stack_with_no_layer": 0.226}, "r2SCAN": {"vacuum_step_hafnia_less_silica_eV": -1.633, "slab_gap_eV": 3.01, "highest_filled_state_shares": {"Si": 0.0, "O": 0.94, "Hf": 0.04, "In": 0.01, "Nb": 0.01}, "lowest_empty_state_shares": {"Si": 0.0, "O": 0.3, "Hf": 0.03, "In": 0.01, "Nb": 0.66}, "threshold_shift_V": -0.617, "largest_force_left_eV_per_angstrom": 0.079, "dopants": {"In": {"effective_coordination_number": 4.7, "oxygen_bond_angstrom": 2.113, "share_of_its_oxygens_on_Si": 0.32, "share_of_its_oxygens_on_Hf": 0.4}, "Nb": {"effective_coordination_number": 4.78, "oxygen_bond_angstrom": 1.927, "share_of_its_oxygens_on_Si": 0.15, "share_of_its_oxygens_on_Hf": 0.42}}, "Si_O_Si_bridges": 42, "oxygens_on_one_Si": 12, "O_O_bonds": 0}, "structure_from_the_learned_potentials": {"cell_angstrom": [10.5, 10.5, 31.0], "elements": "Si O O O O Si Si O O O Si O Si O O Si Si O Si Si O O O O O O O Si O O Si O O O O O O O Si O Si Si O O Si O Si O O O O Si O O O O Si O O O Si O O Si O O Si O O Si Si Si O Hf Hf O O O O O O O O Hf O Hf O O O O O Hf O Hf O Hf O O O O O Hf Hf O O Hf Hf O O O O O Hf Hf O O O O Hf Hf O O O O Hf Hf O O O O Hf Hf O O Hf Hf O Hf Hf O O O Hf O In Nb O O O O O Nb O O In O O O In O In O O O Nb In In O O O O O Nb O Nb O O Nb O O", "tags": "000001011011011100101010101100101100001101100101011011011110000110100100221222121111112221212121122121112212111222111122122112111222222112212211111111111111111111111111111111111111", "positions_angstrom": [[2.89, 8.423, 5.896], [7.888, 6.806, 6.244], [8.286, 2.009, 7.222], [9.665, 8.575, 5.748], [4.387, 8.602, 5.32], [9.334, 0.367, 12.51], [6.776, 9.222, 8.777], [4.17, 3.488, 9.881], [8.843, 4.782, 11.193], [8.072, 8.752, 7.913], [6.919, 7.682, 16.503], [8.889, 7.303, 10.492], [1.938, 3.24, 6.962], [7.243, 10.398, 9.808], [9.037, 9.267, 12.312], [8.403, 5.806, 9.98], [1.843, 8.073, 8.437], [3.144, 2.26, 6.483], [6.021, 7.083, 10.928], [1.388, 6.0, 6.437], [6.11, 2.067, 10.632], [4.971, 0.527, 5.73], [7.578, 3.093, 15.904], [1.742, 9.541, 5.538], [6.759, 5.83, 10.205], [8.966, 5.626, 8.432], [4.713, 6.791, 11.876], [8.739, 5.038, 12.844], [0.643, 9.047, 7.895], [0.4, 2.81, 6.658], [0.714, 1.216, 10.094], [2.182, 4.626, 6.2], [6.349, 8.646, 15.283], [0.982, 5.828, 15.425], [7.006, 9.18, 5.485], [5.868, 2.868, 6.175], [1.496, 6.551, 7.969], [10.315, 5.756, 6.14], [2.204, 9.359, 10.899], [5.973, 8.185, 9.766], [8.16, 8.385, 6.319], [6.833, 0.74, 11.15], [8.0, 1.196, 12.155], [10.125, 0.452, 6.268], [8.85, 5.644, 6.808], [1.689, 2.388, 10.656], [0.329, 9.528, 6.358], [2.198, 8.008, 9.998], [4.987, 1.571, 8.234], [10.322, 0.877, 11.365], [9.933, 0.543, 13.98], [9.874, 1.693, 7.24], [1.62, 10.424, 9.845], [5.895, 10.404, 12.174], [2.157, 7.042, 5.46], [6.934, 7.704, 12.189], [4.317, 0.062, 12.481], [2.374, 4.95, 10.944], [9.932, 4.206, 13.564], [5.635, 9.435, 7.65], [4.702, 1.822, 6.641], [6.578, 3.609, 8.536], [3.113, 8.473, 7.512], [8.596, 7.78, 12.03], [4.811, 4.009, 14.214], [1.97, 3.516, 8.547], [2.548, 3.635, 10.052], [10.328, 1.296, 8.724], [8.047, 4.34, 6.344], [5.449, 2.707, 9.321], [7.188, 3.207, 7.066], [5.518, 9.542, 6.037], [3.514, 2.069, 23.852], [0.013, 0.599, 25.245], [2.121, 6.685, 19.399], [7.01, 2.069, 23.857], [5.259, 4.556, 25.622], [5.265, 6.998, 25.673], [5.242, 8.596, 22.081], [5.266, 9.806, 25.618], [8.472, 7.928, 16.966], [5.417, 5.929, 21.65], [8.825, 8.569, 21.984], [1.763, 2.493, 20.156], [7.01, 2.92, 20.162], [0.275, 5.06, 21.534], [0.011, 4.597, 23.665], [0.008, 7.32, 23.86], [0.019, 9.848, 23.661], [7.264, 5.886, 19.783], [1.766, 9.803, 25.616], [3.567, 9.672, 21.44], [3.511, 4.598, 23.666], [3.777, 4.822, 21.487], [0.012, 2.072, 23.859], [6.999, 4.675, 21.497], [8.82, 5.816, 21.804], [3.512, 7.318, 23.862], [8.76, 4.556, 25.621], [9.865, 8.999, 19.514], [7.016, 7.316, 23.854], [3.348, 4.186, 17.916], [8.687, 7.207, 20.33], [0.065, 6.504, 20.051], [1.766, 1.745, 25.668], [3.514, 0.599, 25.243], [5.145, 1.888, 20.121], [8.758, 7.001, 25.68], [3.059, 0.988, 20.72], [2.127, 1.122, 14.887], [8.629, 3.261, 22.049], [3.518, 9.843, 23.662], [7.012, 5.85, 25.249], [8.76, 3.186, 24.147], [5.266, 3.381, 22.014], [3.509, 8.303, 19.946], [7.069, 8.521, 20.056], [5.229, 0.803, 18.547], [7.011, 0.601, 25.248], [8.761, 8.436, 24.145], [5.436, 0.487, 21.457], [1.759, 4.553, 25.621], [8.766, 9.809, 25.613], [8.737, 2.081, 18.459], [10.151, 8.856, 17.431], [1.761, 8.434, 24.145], [2.568, 3.467, 16.052], [1.646, 9.063, 21.873], [10.31, 3.539, 20.218], [5.26, 1.75, 25.675], [5.261, 3.189, 24.147], [5.265, 8.434, 24.146], [1.756, 6.995, 25.674], [7.012, 9.846, 23.664], [0.007, 5.849, 25.25], [6.92, 9.704, 21.613], [3.799, 3.371, 19.895], [1.763, 3.187, 24.145], [3.509, 5.848, 25.252], [10.336, 2.89, 16.038], [8.76, 1.749, 25.674], [7.013, 4.594, 23.666], [10.37, 9.844, 21.331], [3.55, 8.861, 16.387], [1.241, 9.968, 14.044], [6.315, 4.396, 15.406], [3.406, 6.798, 14.369], [6.765, 6.166, 15.918], [0.865, 8.632, 15.591], [4.751, 1.396, 15.612], [5.882, 8.078, 17.69], [3.68, 2.406, 14.584], [10.22, 0.313, 16.999], [0.251, 1.114, 20.461], [5.447, 7.228, 19.647], [7.425, 0.379, 16.603], [3.888, 1.586, 12.856], [2.378, 2.192, 18.274], [1.351, 1.59, 16.707], [3.005, 6.132, 17.268], [3.274, 5.422, 12.694], [3.933, 9.608, 13.716], [1.836, 3.527, 21.949], [9.14, 6.641, 13.034], [8.868, 2.257, 20.436], [5.136, 7.949, 13.754], [5.329, 10.143, 16.843], [2.21, 3.84, 13.596], [5.196, 4.164, 16.903], [2.097, 6.069, 21.467], [4.012, 5.731, 19.499], [8.476, 0.574, 21.282], [8.638, 1.682, 16.679], [1.271, 7.801, 17.878], [2.442, 7.47, 16.06], [1.754, 4.653, 19.112], [7.358, 4.741, 13.626], [0.817, 4.154, 14.853], [3.688, 9.952, 11.132], [1.434, 9.073, 12.264]]}, "structure_after_r2SCAN": {"cell_angstrom": [10.5, 10.5, 31.0], "elements": "Si O O O O Si Si O O O Si O Si O O Si Si O Si Si O O O O O O O Si O O Si O O O O O O O Si O Si Si O O Si O Si O O O O Si O O O O Si O O O Si O O Si O O Si O O Si Si Si O Hf Hf O O O O O O O O Hf O Hf O O O O O Hf O Hf O Hf O O O O O Hf Hf O O Hf Hf O O O O O Hf Hf O O O O Hf Hf O O O O Hf Hf O O O O Hf Hf O O Hf Hf O Hf Hf O O O Hf O In Nb O O O O O Nb O O In O O O In O In O O O Nb In In O O O O O Nb O Nb O O Nb O O", "tags": "000001011011011100101010101100101100001101100101011011011110000110100100221222121111112221212121122121112212111222111122122112111222222112212211111111111111111111111111111111111111", "positions_angstrom": [[2.89, 8.423, 5.896], [7.888, 6.806, 6.244], [8.286, 2.009, 7.222], [9.665, 8.575, 5.748], [4.387, 8.602, 5.32], [9.414, 0.322, 12.535], [6.776, 9.222, 8.777], [4.178, 3.437, 9.948], [9.268, 4.757, 11.069], [8.072, 8.752, 7.913], [7.58, 7.286, 16.231], [9.087, 7.306, 10.489], [1.938, 3.24, 6.962], [7.325, 10.421, 9.727], [9.167, 9.216, 12.409], [8.636, 5.798, 9.987], [1.843, 8.073, 8.437], [3.144, 2.26, 6.483], [6.242, 6.985, 10.868], [1.388, 6.0, 6.437], [6.179, 2.035, 10.625], [4.971, 0.527, 5.73], [8.195, 2.624, 15.501], [1.742, 9.541, 5.538], [7.016, 5.728, 10.239], [8.966, 5.626, 8.432], [4.924, 6.664, 11.726], [9.245, 4.949, 12.713], [0.643, 9.047, 7.895], [0.4, 2.81, 6.658], [0.737, 1.222, 10.086], [2.182, 4.626, 6.2], [6.97, 8.246, 15.021], [1.564, 5.546, 15.343], [7.006, 9.18, 5.485], [5.868, 2.868, 6.175], [1.496, 6.551, 7.969], [10.315, 5.756, 6.14], [2.283, 9.382, 10.834], [6.115, 8.109, 9.748], [8.16, 8.385, 6.319], [6.946, 0.713, 11.097], [8.081, 1.149, 12.162], [10.125, 0.452, 6.268], [8.85, 5.644, 6.808], [1.64, 2.438, 10.677], [0.329, 9.528, 6.358], [2.139, 8.008, 9.996], [4.987, 1.571, 8.234], [10.39, 0.813, 11.382], [10.01, 0.52, 14.043], [9.874, 1.693, 7.24], [1.744, 10.508, 9.813], [6.099, 10.188, 12.015], [2.157, 7.042, 5.46], [7.154, 7.567, 12.154], [4.525, -0.208, 12.333], [2.353, 5.003, 10.839], [10.503, 4.176, 13.371], [5.635, 9.435, 7.65], [4.702, 1.822, 6.641], [6.578, 3.609, 8.536], [3.113, 8.473, 7.512], [8.812, 7.719, 12.043], [5.438, 3.599, 14.065], [1.97, 3.516, 8.547], [2.541, 3.633, 10.039], [10.328, 1.296, 8.724], [8.047, 4.34, 6.344], [5.469, 2.686, 9.334], [7.188, 3.207, 7.066], [5.518, 9.542, 6.037], [4.398, 1.548, 23.432], [0.897, 0.078, 24.825], [2.952, 6.327, 19.106], [7.893, 1.548, 23.437], [6.142, 4.036, 25.202], [6.148, 6.477, 25.253], [6.121, 8.095, 21.642], [6.149, 9.285, 25.198], [9.14, 7.566, 16.65], [6.29, 5.42, 21.278], [9.689, 8.077, 21.599], [2.634, 1.985, 19.835], [7.874, 2.477, 19.72], [1.164, 4.553, 21.079], [0.894, 4.076, 23.245], [0.892, 6.799, 23.44], [0.902, 9.327, 23.241], [8.117, 5.405, 19.405], [2.65, 9.282, 25.196], [4.447, 9.216, 21.064], [4.395, 4.077, 23.247], [4.622, 4.362, 21.108], [0.895, 1.551, 23.439], [7.893, 4.162, 21.087], [9.704, 5.3, 21.404], [4.396, 6.797, 23.442], [9.643, 4.036, 25.201], [10.64, 8.547, 19.176], [7.9, 6.795, 23.434], [4.12, 3.819, 17.659], [9.541, 6.717, 19.965], [0.924, 6.068, 19.681], [2.65, 1.224, 25.249], [4.398, 0.078, 24.824], [6.021, 1.46, 19.794], [9.641, 6.48, 25.26], [3.938, 0.537, 20.401], [2.477, 1.003, 14.68], [9.501, 2.725, 21.607], [4.402, 9.322, 23.242], [7.896, 5.329, 24.829], [9.644, 2.666, 23.727], [6.147, 2.882, 21.609], [4.341, 7.872, 19.561], [7.955, 8.047, 19.664], [6.044, 0.36, 18.239], [7.894, 0.08, 24.828], [9.645, 7.916, 23.725], [6.311, 0.01, 21.087], [2.643, 4.032, 25.201], [9.649, 9.288, 25.193], [9.531, 1.494, 17.979], [10.819, 8.474, 17.131], [2.645, 7.913, 23.725], [3.166, 3.215, 15.841], [2.516, 8.583, 21.449], [11.148, 3.006, 19.761], [6.143, 1.229, 25.255], [6.144, 2.668, 23.727], [6.148, 7.914, 23.726], [2.639, 6.474, 25.255], [7.896, 9.325, 23.244], [0.891, 5.328, 24.83], [7.805, 9.242, 21.203], [4.664, 2.915, 19.547], [2.646, 2.666, 23.725], [4.392, 5.327, 24.832], [10.925, 2.689, 15.83], [9.643, 1.228, 25.254], [7.897, 4.073, 23.246], [11.23, 9.373, 20.958], [4.233, 8.467, 16.111], [1.454, 9.871, 14.071], [6.959, 4.005, 15.153], [3.898, 6.45, 14.201], [7.443, 5.745, 15.744], [1.442, 8.231, 15.312], [5.215, 0.974, 15.349], [6.567, 7.678, 17.426], [4.196, 2.122, 14.415], [10.942, -0.121, 16.512], [1.13, 0.593, 20.018], [6.302, 6.768, 19.361], [8.03, -0.073, 16.193], [4.16, 1.33, 12.675], [3.248, 1.763, 17.946], [1.873, 1.418, 16.597], [3.649, 5.766, 17.064], [3.514, 5.322, 12.446], [4.19, 9.297, 13.54], [2.692, 3.036, 21.576], [9.448, 6.576, 12.986], [9.717, 1.747, 19.92], [5.496, 7.738, 13.687], [5.95, 9.728, 16.562], [2.77, 3.632, 13.395], [5.922, 3.72, 16.716], [2.948, 5.631, 21.168], [4.832, 5.313, 19.165], [9.341, 0.086, 20.833], [9.265, 1.181, 16.111], [1.993, 7.492, 17.629], [3.023, 7.129, 15.871], [2.582, 4.206, 18.991], [7.89, 4.465, 13.418], [1.374, 3.916, 14.66], [3.839, 9.775, 10.978], [1.528, 9.174, 12.215]]}, "run_times": ["melt and quench of 2 cells with the learned potential PET-MAD, 64 runs (180 atoms): 2,372 to 5,645 s each on 4 vCPUs (AMD EPYC, Intel Xeon).", "r²SCAN relaxation, 128 runs (180 atoms): 135 to 1,018 s each on 16 vCPUs (AMD EPYC, Intel Xeon).", "HSE06 single point, 4 runs (180 atoms): 771 to 895 s each on 16 vCPUs (AMD EPYC)."]}